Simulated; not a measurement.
{"material": "amorphous SiO₂/largely crystalline HfO₂ with an oxide layer of 75% Po and 25% La", "family": "dipole layers between amorphous silica and largely crystalline hafnia", "design": {"dopant": "La", "codopant": "Po", "share": 75}, "added_cations_1e14_per_cm2": {"La": 1.81, "Po": 5.44}, "method": "Learned potentials made this structure. NEP89 quenched the two films, and PET-MAD relaxed them, and then, with every mass set to 25 u, melted the middle of the stack at 5000 K, held it at 3200 K for 4.5 ps, cooled it to 1400 K in 9 ps and then to 100 K, and relaxed it. r²SCAN at 500 eV (PAW, Γ point, dipole correction) then relaxed it for up to 12 steps, towards 0.12 eV/Å. Atoms tagged 0 stayed where the potentials put them, and those tagged 2 moved as one body. The undoped stacks' and crystalline oxides' values were calculated beforehand in the DFT code, with the same PAW files. A threshold shift is the vacuum step of a blank, which is the same stack with a layer of HfO₂, less this stack's.", "check_against_measurements": "This method missed its check: for six elements, differences between mean shifts were 0.32 V off, where 0.25 was allowed and predicting no change gives 0.44. That supports a large change's direction, and not its size. The other quantities are unchecked. No measured shift was compared for Po.", "limits": "There is no silicon channel, gate metal or fixed charge, and the layer was put at the interface by hand. The potentials have no explicit long-range electrostatics. PET-MAD's energies favour large dipoles more than r²SCAN's do, so it probably exaggerates differences between layers. The slab's free faces can set its gap. The melt's height is fixed by an assumed volume for each oxide, which the added thickness mostly repeats.", "note": "This is one small glass. Its step scatters from glass to glass by 0.6 to 1.2 V, depending on the layer, so only the mean of many is a prediction. A state's shares are as the DFT code divides it among the atoms, and another division would give other shares.", "zero_of_the_shifts": "The blank only adds HfO₂ to HfO₂, which should shift nothing, yet its vacuum step lies 0.26 ± 0.05 V from that of the stack with no layer, for an unknown cause. So the zero of these shifts is unsure by about that much, and those from the blank were mostly more negative than the measured ones.", "threshold_shift_of_all_cells_V": {"mean": -0.697, "standard_error": 0.066, "cells": 127, "mean_from_the_stack_with_no_layer": -0.438}, "r2SCAN": {"vacuum_step_hafnia_less_silica_eV": -0.365, "slab_gap_eV": 2.873, "highest_filled_state_shares": {"O": 0.95, "Si": 0.0, "Hf": 0.04, "La": 0.0, "Po": 0.0}, "lowest_empty_state_shares": {"O": 0.47, "Si": 0.02, "Hf": 0.01, "La": 0.02, "Po": 0.47}, "threshold_shift_V": -1.275, "largest_force_left_eV_per_angstrom": 0.21, "dopants": {"La": {"effective_coordination_number": 5.45, "oxygen_bond_angstrom": 2.442, "share_of_its_oxygens_on_Si": 0.64, "share_of_its_oxygens_on_Hf": 0.27}, "Po": {"effective_coordination_number": 3.38, "oxygen_bond_angstrom": 2.074, "share_of_its_oxygens_on_Si": 0.5, "share_of_its_oxygens_on_Hf": 0.3}}, "Si_O_Si_bridges": 39, "oxygens_on_one_Si": 18, "O_O_bonds": 0}, "HSE06_on_that_structure": {"vacuum_step_hafnia_less_silica_eV": -0.44, "slab_gap_eV": 3.851}, "structure_from_the_learned_potentials": {"cell_angstrom": [10.5, 10.5, 30.0], "elements": "O O Si O Si O Si O O O O Si O Si O O Si O O O O O O Si O O O O Si O O O Si Si Si O O Si O O Si O Si O O Si Si O O Si O Si Si O Si Si O O O O O O O O O O O Si O O Si Si O O Hf Hf O O O Hf Hf O O O O Hf Hf O Hf O Hf Hf O O O O O O O Hf Hf O O O O O O O O O Hf Hf O O O Hf Hf O O Hf O Hf O O O O Hf O Hf Hf O Hf Hf O O O O O Hf O Hf O O O O La Po Po O O O O Po O O O O O Po Po O O La Po O O O", "tags": "00001100111011010101000000110000100001011011001110101111010001100100101011122122111212212221211121221111211112211212122221222111222112221212122111111111111111111111111", "positions_angstrom": [[2.664, 7.051, 7.687], [5.564, 3.476, 8.158], [6.219, 0.589, 7.188], [2.446, 10.055, 9.098], [4.74, 4.155, 12.076], [9.805, 0.008, 9.486], [6.163, 3.412, 6.658], [1.375, 8.033, 5.654], [8.871, 6.501, 16.126], [7.22, 6.507, 10.388], [9.811, 7.795, 12.318], [8.824, 4.387, 7.476], [6.914, 7.21, 17.595], [6.993, 9.712, 11.962], [7.292, 1.156, 8.3], [9.704, 6.949, 9.749], [5.41, 6.345, 6.164], [3.895, 7.05, 10.085], [6.736, 7.254, 5.855], [10.319, 5.269, 13.827], [0.376, 8.959, 7.905], [8.032, 5.595, 8.156], [9.531, 3.603, 8.716], [0.558, 3.048, 8.738], [3.46, 4.846, 8.736], [6.916, 9.828, 6.454], [0.129, 1.063, 15.762], [7.373, 10.023, 10.4], [0.179, 8.973, 6.307], [4.008, 6.889, 5.47], [3.392, 2.081, 8.758], [5.607, 4.732, 5.84], [8.948, 4.848, 13.116], [7.649, 8.38, 6.646], [3.836, 6.4, 8.614], [9.908, 4.815, 6.335], [5.872, 1.86, 6.191], [9.847, 2.743, 11.308], [5.21, 6.528, 7.763], [5.771, 0.246, 12.428], [9.612, 3.821, 17.751], [7.77, 8.082, 8.256], [6.784, 6.637, 11.912], [0.937, 8.78, 10.532], [9.162, 8.438, 6.008], [3.307, 0.58, 8.136], [8.204, 6.823, 9.166], [8.195, 3.854, 14.244], [8.108, 3.896, 17.066], [0.934, 4.253, 6.23], [1.278, 6.329, 11.281], [4.21, 3.451, 9.022], [8.277, 0.633, 9.61], [8.152, 10.226, 12.96], [0.768, 9.732, 9.246], [8.391, 7.696, 17.161], [0.987, 2.714, 5.608], [4.677, 3.51, 10.593], [1.383, 4.032, 7.759], [1.86, 5.415, 5.596], [4.829, 0.07, 7.884], [0.704, 2.863, 10.338], [8.605, 1.896, 10.616], [2.594, 0.757, 6.681], [7.766, 3.491, 6.676], [1.591, 2.108, 18.57], [0.278, 0.039, 5.8], [2.464, 6.873, 6.067], [7.859, 6.085, 13.012], [0.528, 1.597, 7.99], [0.107, 7.467, 10.995], [1.073, 1.298, 6.46], [7.557, 9.702, 19.265], [4.819, 0.168, 20.834], [8.947, 8.828, 20.345], [2.32, 8.791, 24.109], [0.85, 8.794, 22.716], [9.816, 5.151, 18.68], [8.821, 8.802, 22.509], [2.322, 1.789, 24.109], [5.727, 10.378, 18.746], [9.984, 0.058, 20.823], [9.375, 7.845, 18.47], [1.174, 0.042, 24.53], [5.634, 4.036, 16.555], [2.321, 5.287, 24.107], [10.238, 3.54, 22.994], [1.918, 8.109, 19.558], [7.575, 5.292, 24.093], [3.619, 7.04, 24.479], [4.984, 7.041, 23.003], [3.566, 1.847, 20.236], [3.618, 0.04, 24.484], [2.543, 2.164, 16.103], [2.096, 0.438, 20.686], [0.233, 10.29, 18.036], [8.821, 1.791, 22.511], [7.615, 7.19, 20.596], [0.853, 5.29, 22.71], [4.982, 0.041, 23.006], [3.47, 4.975, 20.389], [1.114, 7.319, 16.758], [4.818, 8.577, 19.193], [5.387, 3.194, 13.154], [3.567, 8.795, 22.523], [2.89, 9.626, 16.028], [10.174, 6.982, 20.755], [9.965, 3.597, 20.906], [10.375, 2.232, 12.731], [6.096, 8.792, 22.71], [4.985, 3.54, 23.003], [2.394, 3.777, 17.404], [7.137, 4.861, 19.594], [6.099, 1.789, 22.717], [0.349, 3.857, 16.712], [10.24, 7.041, 22.992], [5.963, 6.939, 19.454], [8.872, 7.044, 24.462], [6.428, 0.039, 24.528], [7.574, 8.792, 24.095], [8.824, 5.293, 22.508], [0.453, 1.896, 20.239], [1.174, 3.541, 24.53], [8.87, 0.044, 24.472], [3.57, 1.788, 22.523], [6.666, 1.139, 15.072], [3.246, 9.253, 20.405], [3.55, 0.3, 18.593], [7.576, 1.79, 24.099], [10.236, 0.044, 22.996], [3.619, 3.537, 24.479], [5.886, 3.695, 18.527], [8.821, 5.353, 20.477], [6.099, 5.292, 22.709], [6.429, 3.545, 24.524], [1.177, 7.038, 24.525], [2.174, 3.258, 20.759], [8.869, 3.543, 24.464], [1.984, 0.557, 17.213], [3.57, 5.287, 22.523], [0.736, 6.851, 18.688], [0.852, 1.792, 22.714], [6.43, 7.043, 24.523], [9.536, 2.405, 18.573], [2.103, 7.261, 14.148], [10.24, 7.669, 14.501], [7.122, 1.698, 13.255], [3.064, 7.135, 15.935], [2.743, 5.026, 15.873], [3.211, 4.728, 12.454], [4.75, 5.488, 18.81], [2.038, 5.302, 18.859], [7.118, 5.071, 15.665], [8.747, 9.01, 16.229], [9.103, 4.187, 11.648], [5.739, 9.942, 16.832], [4.847, 8.094, 14.718], [4.533, 6.804, 20.953], [4.803, 10.08, 15.081], [3.103, 6.768, 12.034], [4.836, 3.536, 20.854], [6.466, 8.189, 12.185], [0.988, 3.155, 14.475], [9.147, 0.527, 17.026], [3.878, 3.182, 18.602], [5.46, 5.689, 12.111], [6.148, 1.799, 18.87]]}, "structure_after_r2SCAN": {"cell_angstrom": [10.5, 10.5, 30.0], "elements": "O O Si O Si O Si O O O O Si O Si O O Si O O O O O O Si O O O O Si O O O Si Si Si O O Si O O Si O Si O O Si Si O O Si O Si Si O Si Si O O O O O O O O O O O Si O O Si Si O O Hf Hf O O O Hf Hf O O O O Hf Hf O Hf O Hf Hf O O O O O O O Hf Hf O O O O O O O O O Hf Hf O O O Hf Hf O O Hf O Hf O O O O Hf O Hf Hf O Hf Hf O O O O O Hf O Hf O O O O La Po Po O O O O Po O O O O O Po Po O O La Po O O O", "tags": "00001100111011010101000000110000100001011011001110101111010001100100101011122122111212212221211121221111211112211212122221222111222112221212122111111111111111111111111", "positions_angstrom": [[2.664, 7.051, 7.687], [5.564, 3.476, 8.158], [6.219, 0.589, 7.188], [2.446, 10.055, 9.098], [4.716, 4.212, 12.054], [9.802, 0.004, 9.501], [6.163, 3.412, 6.658], [1.375, 8.033, 5.654], [8.073, 6.557, 15.956], [7.212, 6.555, 10.36], [9.636, 7.803, 12.177], [8.824, 4.387, 7.476], [6.201, 7.435, 17.524], [6.913, 9.734, 11.964], [7.292, 1.156, 8.3], [9.726, 6.928, 9.66], [5.41, 6.345, 6.164], [3.831, 7.039, 10.095], [6.736, 7.254, 5.855], [10.128, 5.39, 13.807], [0.376, 8.959, 7.905], [8.032, 5.595, 8.156], [9.531, 3.603, 8.716], [0.558, 3.048, 8.738], [3.46, 4.846, 8.736], [6.916, 9.828, 6.454], [-0.577, 1.127, 15.624], [7.362, 10.022, 10.412], [0.179, 8.973, 6.307], [4.008, 6.889, 5.47], [3.392, 2.081, 8.758], [5.607, 4.732, 5.84], [8.84, 4.872, 13.031], [7.649, 8.38, 6.646], [3.836, 6.4, 8.614], [9.908, 4.815, 6.335], [5.872, 1.86, 6.191], [9.772, 2.746, 11.236], [5.21, 6.528, 7.763], [5.726, 0.294, 12.406], [9.026, 3.859, 17.698], [7.77, 8.082, 8.256], [6.7, 6.683, 11.85], [0.932, 8.76, 10.534], [9.162, 8.438, 6.008], [3.307, 0.58, 8.136], [8.21, 6.825, 9.146], [8.177, 3.782, 14.082], [7.61, 3.822, 16.868], [0.934, 4.253, 6.23], [1.193, 6.303, 11.261], [4.21, 3.451, 9.022], [8.264, 0.618, 9.599], [8.083, 10.163, 13.001], [0.768, 9.723, 9.253], [7.674, 7.781, 17.016], [0.987, 2.714, 5.608], [4.672, 3.494, 10.601], [1.383, 4.032, 7.759], [1.86, 5.415, 5.596], [4.829, 0.07, 7.884], [0.678, 2.85, 10.335], [8.529, 1.932, 10.532], [2.594, 0.757, 6.681], [7.766, 3.491, 6.676], [0.99, 2.166, 18.544], [0.278, 0.039, 5.8], [2.464, 6.873, 6.067], [7.736, 6.09, 12.963], [0.528, 1.597, 7.99], [0.057, 7.452, 10.948], [1.073, 1.298, 6.46], [6.97, 9.877, 19.141], [4.178, 0.331, 20.718], [8.3, 8.961, 20.235], [1.631, 8.958, 24.005], [0.16, 8.961, 22.611], [9.139, 5.245, 18.553], [8.131, 8.969, 22.404], [1.633, 1.956, 24.004], [5.136, 10.567, 18.715], [9.317, 0.202, 20.713], [8.702, 7.91, 18.299], [0.485, 0.209, 24.425], [5.122, 4.354, 16.508], [1.632, 5.454, 24.002], [9.548, 3.707, 22.889], [1.309, 8.23, 19.376], [6.885, 5.459, 23.989], [2.93, 7.207, 24.374], [4.295, 7.208, 22.899], [2.843, 1.973, 20.174], [2.929, 0.207, 24.38], [1.959, 2.22, 16.087], [1.449, 0.52, 20.606], [-0.381, 10.3, 17.858], [8.132, 1.958, 22.407], [6.96, 7.349, 20.479], [0.164, 5.457, 22.606], [4.293, 0.208, 22.901], [2.78, 5.146, 20.328], [0.527, 7.361, 16.608], [4.225, 8.746, 19.085], [5.458, 3.35, 13.168], [2.877, 8.962, 22.419], [2.353, 9.798, 15.897], [9.534, 7.125, 20.599], [9.285, 3.763, 20.802], [10.168, 2.102, 12.631], [5.407, 8.959, 22.605], [4.296, 3.707, 22.898], [1.776, 3.857, 17.393], [6.48, 5.036, 19.464], [5.409, 1.956, 22.612], [-0.213, 3.911, 16.696], [9.55, 7.208, 22.887], [5.302, 7.073, 19.346], [8.182, 7.211, 24.357], [5.739, 0.206, 24.423], [6.884, 8.96, 23.99], [8.135, 5.46, 22.404], [-0.248, 2.025, 20.184], [0.485, 3.708, 24.425], [8.18, 0.211, 24.367], [2.881, 1.955, 22.418], [6.739, 1.295, 15.117], [2.636, 9.341, 20.301], [2.931, 0.395, 18.511], [6.887, 1.957, 23.995], [9.547, 0.211, 22.892], [2.929, 3.704, 24.374], [5.219, 3.845, 18.463], [8.164, 5.499, 20.368], [5.409, 5.459, 22.604], [5.74, 3.712, 24.42], [0.487, 7.206, 24.42], [1.495, 3.432, 20.658], [8.18, 3.71, 24.36], [1.375, 0.616, 17.204], [2.881, 5.454, 22.418], [0.074, 6.98, 18.58], [0.163, 1.959, 22.61], [5.741, 7.21, 24.418], [8.944, 2.466, 18.532], [1.714, 7.325, 14.04], [9.741, 7.739, 14.405], [7.145, 1.667, 13.264], [2.487, 7.097, 15.886], [2.224, 5.062, 15.817], [3.182, 4.766, 12.405], [4.043, 5.62, 18.734], [1.367, 5.424, 18.751], [6.694, 4.897, 15.422], [8.083, 9.079, 16.076], [9.104, 4.231, 11.564], [5.203, 10.164, 16.76], [4.335, 8.153, 14.688], [3.816, 7.019, 20.833], [4.224, 10.096, 15.062], [2.979, 6.77, 12.022], [4.15, 3.711, 20.739], [6.356, 8.216, 12.169], [0.444, 3.091, 14.512], [8.472, 0.559, 16.879], [3.271, 3.22, 18.497], [5.387, 5.749, 12.021], [5.633, 1.967, 18.727]]}, "run_times": ["melt and quench of 2 cells with the learned potential PET-MAD, 64 runs (167 atoms): 2,121 to 5,614 s each on 4 vCPUs (AMD EPYC, Intel Xeon).", "r²SCAN relaxation, 128 runs (167 atoms): 525 to 2,650 s each on 16 vCPUs (AMD EPYC, Intel Xeon).", "HSE06 single point, 4 runs (167 atoms): 605 to 1,013 s each on 16 vCPUs (AMD EPYC)."]}